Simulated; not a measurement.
{"material": "A free film of polar orthorhombic (Pca2₁) HfO2 with (100) faces, 6 layers of cations thick, at its crystal's own lattice, with 2 × (O replaced by 2 F) on each face of the cell", "series": ["A free film of polar orthorhombic (Pca2₁) HfO2 with (100) faces, 6 layers of cations thick, at its crystal's own lattice, with both faces ended alike. What changes is the ending.", "A free film of HfO2 with faces that come from the fluorite cube's {100}, 6 layers of cations thick, at its crystal's own lattice, with 2 × (O replaced by 2 F) on each face of the cell. What changes is the phase and its face.", "A free film of polar orthorhombic (Pca2₁) HfO2 with (100) faces, 6 layers of cations thick, at its crystal's own lattice, with n × (O replaced by 2 F) on each face of the cell. What changes is the number n.", "A free film of a compound in the phase polar orthorhombic (Pca2₁) with (100) faces, 6 layers of cations thick, at its crystal's own lattice, with 2 × (O replaced by 2 F) on each face of the cell. What changes is the compound.", "A free film of polar orthorhombic (Pca2₁) HfO2 with (100) faces, at its crystal's own lattice, with 2 × (O replaced by 2 F) on each face of the cell. What changes is the thickness."], "method": "Plane-wave PAW DFT in VASP 6.6.1, with static nuclei and a 600 eV cutoff, on a neutral periodic film of Hf12O20F8 with 14 Å of vacuum and a dipole correction. It was cut from the crystal's r²SCAN+rVV10 structure (indexed on a cell of 5.225, 5.015 and 5.038 Å at 90.0°, 90.0° and 90.0°), with a face of 5.015 × 5.038 Å at 90.0°. Energies are on a 2×2 k-mesh that is shifted off Γ. Levels are on a 2×2 one with Γ, which can miss a band's edge, and so are HSE06's energies, as differences from r²SCAN+rVV10's. One-shot HSE06 is HSE06's energy and levels on r²SCAN+rVV10's orbitals, without self-consistency. There is no vibrational energy, substrate or electrode. The learned potential PET-MAD, with an electrostatic term of ours, relaxed 692 arrangements of a face on 2 cuts of the crystal, with the inside held, and then 27 whole films. With its steps, r²SCAN+rVV10 relaxed 1 structure. No larger cell was searched, and no other phase unless the film fell into it. Every atom was free, with no symmetry. The other functionals' values are single points on that structure and on its crystal's. By our own marks, a film keeps its phase if at most a twentieth of its middle layers' bonds break, as few are new, and as vectors they lie within 0.35 Å of the crystal's on average. A bond that moves by over 1.2 Å counts as broken.", "known_errors": ["We have no measured energy for this sort of ending.", "The crystals' ionisation energies in HSE06, one-shot or self-consistent, against 9 from photoemission on oxides and GaN: 7% off on average (our mark is 10%), and 3 are too large in size; the changes between them are 71% off (mark 50%), and 24 of 27 go the right way. This missed our marks.", "A search with twice the effort, from another seed, found a lower form, by over 0.02 J/m², in 3 of 34 films with an ending or moved ions that keep their phase. The largest gain was 0.09 J/m², or 8% of their mean surface energy.", "The records give the forms so found, but a film with no such start may have missed as much.", "In PBEsol, Quantum ESPRESSO's energies for each area differ from VASP's by 1.1% on average, in 82 of our bare films.", "On average over the 348 of our bare HfO2 films that had both, one-shot HSE06 differs from self-consistent HSE06 by 0.3% in the energy for each area, +0.05 eV (+0.6%) in the ionisation energy and +0.13 eV (+2.5%) in the gap.", "Another code, our DFT code, with its own PAW files, puts the polar, antipolar and tetragonal crystals' r²SCAN+rVV10 energies over the monoclinic's within 2.1 meV per cation of VASP's, and within 3.5%."], "doubts": ["Some of these results are doubtful; see the notes after them."], "thickness_at_the_crystal's_density_nm": 1.57, "r²SCAN+rVV10_phase": "Of the 42 bonds that its middle has as cut, it has broken 0, and it has made 0 new. As vectors they lie 0.01 Å from the crystal's. The coordination there is 6.8. So it keeps its phase.", "energies": {"about": "The film's energy over that of its crystal and the gases, for the area of its two faces, so it's their mean. The cell takes up 8 HF and gives off 4 H2O, as free molecules at 0 K.", "surface_energy_J_per_m2": {"r²SCAN+rVV10": -1.079, "r²SCAN": -1.235, "PBEsol": -1.015, "LDA": -1.144, "one-shot HSE06": -1.075, "HSE06": -1.079}, "the_compound's_usual_phase": "monoclinic (P2₁/c)", "the_film's_energy_over_that_phase's_crystal_and_the_gases_meV_per_cation": {"r²SCAN+rVV10": -238.9, "r²SCAN": -262.8, "PBEsol": -206.7, "LDA": -252.2, "one-shot HSE06": -210.7, "HSE06": -211.0}, "its_own_crystal's_part_of_that_meV_per_cation": {"r²SCAN+rVV10": 44.8, "r²SCAN": 61.7, "PBEsol": 60.0, "LDA": 48.6, "one-shot HSE06": 71.9, "HSE06": 72.4}, "coverage": "7.92 × (O replaced by 2 F) per nm²", "energy_of_the_change_from_the_bare_film_eV": {"for": "each (O replaced by 2 F)", "r²SCAN+rVV10": -2.417, "r²SCAN": -2.315, "PBEsol": -2.088, "LDA": -2.41, "one-shot HSE06": -2.055, "HSE06": -2.052, "methods_agree_on_the_sign": "yes"}}, "r²SCAN+rVV10_stress": {"about": "The film's stress beyond its crystal's, as the mean of its two faces. It's positive where a face would shrink, and x is along the cell's first axis.", "surface_stress_N_per_m": {"xx": 0.48, "yy": -0.5, "xy": 0.74}}, "r²SCAN+rVV10_polarisation": {"cations'_mean_shift_against_the_anions_along_x_y_and_the_normal_A": {"in_the_crystal": [0.0, -0.287, 0.0], "in_the_film's_middle": [-0.001, -0.29, 0.0]}, "about_that_shift": "The film's is the crystal's, plus the mean change in each middle cation's offset from the centre of the 8 anions that are its nearest in the unstrained crystal.", "that_shift_in_the_middle_along_the_crystal's_as_percent_of_it": 101}, "levels_eV": {"the_top's_vacuum_over_the_bottom's": {"r²SCAN+rVV10": 0.0, "r²SCAN": 0.0, "PBEsol": 0.0, "LDA": 0.0, "HSE06": 0.0}, "about_the_edges": "Against the vacuum beside each face. The film's own edges are its last filled and first empty levels, wherever in the film they lie. The crystal's edges are those of the bulk, placed by the mean potential at the middle layers' cations, so they leave out surface states and confinement.", "the_film's_own_edges": {"r²SCAN+rVV10": {"top": {"ionisation_energy": 9.57, "electron_affinity": 4.48}, "bottom": {"ionisation_energy": 9.57, "electron_affinity": 4.48}, "gap": 5.09}, "one-shot HSE06": {"top": {"ionisation_energy": 10.33, "electron_affinity": 3.98}, "bottom": {"ionisation_energy": 10.33, "electron_affinity": 3.98}, "gap": 6.35}, "HSE06": {"top": {"ionisation_energy": 10.45, "electron_affinity": 4.19}, "bottom": {"ionisation_energy": 10.45, "electron_affinity": 4.19}, "gap": 6.26}}, "the_crystal's_edges": {"r²SCAN+rVV10": {"top": {"ionisation_energy": 9.46, "electron_affinity": 4.47}, "bottom": {"ionisation_energy": 9.46, "electron_affinity": 4.47}, "gap": 4.99}, "one-shot HSE06": {"top": {"ionisation_energy": 10.21, "electron_affinity": 3.97}, "bottom": {"ionisation_energy": 10.22, "electron_affinity": 3.98}, "gap": 6.24}, "HSE06": {"top": {"ionisation_energy": 10.34, "electron_affinity": 4.19}, "bottom": {"ionisation_energy": 10.34, "electron_affinity": 4.19}, "gap": 6.15}}, "change_in_the_crystal's_ionisation_energy_from_the_bare_film_as_the_faces'_mean": {"r²SCAN+rVV10": 1.42, "one-shot HSE06": 1.42, "HSE06": 1.55, "methods_agree_on_the_sign": "yes"}}, "r²SCAN+rVV10_structure": {"about": "Coordinations are Hoppe's effective ones, with their weighted bond lengths. An anion's charge is Bader's, with its hydrogens'. A face's anions are those down to 1.2 Å under its outer layer of cations.", "space_group_within_0.05_A": "Pc", "its_cut_leaves_two_like_faces": true, "the_crystal": {"coordination": 6.8, "bond_A": 2.131, "bader_charge_e": 2.66, "anions": ["4 O on 3 cations at 2.10 Å, -1.32 e", "4 O on 4 cations at 2.17 Å, -1.34 e"]}, "layers_of_cations_from_the_top": {"coordination": [6.6, 6.8, 6.8, 6.8, 6.8, 6.6], "bond_A": [2.08, 2.134, 2.132, 2.132, 2.134, 2.08], "bader_charge_e": [2.74, 2.66, 2.66, 2.66, 2.66, 2.74]}, "spacings_between_them_A": [2.638, 2.614, 2.614, 2.614, 2.638], "their_changes_from_the_crystal's_percent": [1.0, 0.1, 0.1, 0.1, 1.0], "each_face's_anions_and_any_foreign_ones_inside": {"top": ["1 F on 1 cation at 1.90 Å, -0.66 e", "3 F on 2 cations at 2.09 Å, -0.73 e", "1 O on 3 cations at 2.11 Å, -1.32 e"], "bottom": ["1 F on 1 cation at 1.90 Å, -0.66 e", "3 F on 2 cations at 2.09 Å, -0.73 e", "1 O on 3 cations at 2.11 Å, -1.32 e"]}, "cell_A": [[5.015, 0.0, 0.0], [0.0, 5.038, 0.0], [0.0, 0.0, 30.9]], "fractional_positions": {"F": "0.0852 0.1837 0.7734; 0.5274 0.9802 0.7482; 0.5887 0.4805 0.7475; 0.0873 0.6311 0.7300; 0.0870 0.1317 0.2701; 0.5885 0.9807 0.2526; 0.5267 0.4803 0.2519; 0.0852 0.6851 0.2266", "Hf": "0.2699 0.2509 0.7210; 0.7287 0.7538 0.7036; 0.7342 0.2524 0.6328; 0.2714 0.7514 0.6211; 0.2704 0.2514 0.5480; 0.7345 0.7513 0.5367; 0.7344 0.2514 0.4634; 0.2703 0.7514 0.4521; 0.2712 0.2515 0.3790; 0.7340 0.7526 0.3673; 0.7283 0.2540 0.2965; 0.2696 0.7513 0.2791", "O": "0.9372 0.1155 0.6899; 0.4513 0.5025 0.6705; 0.4671 0.0011 0.6670; 0.9250 0.6183 0.6489; 0.0752 0.1171 0.6049; 0.5454 0.5009 0.5867; 0.5432 0.0010 0.5824; 0.0764 0.6165 0.5645; 0.9291 0.1164 0.5202; 0.4610 0.5012 0.5023; 0.4610 0.0012 0.4977; 0.9291 0.6164 0.4799; 0.0763 0.1166 0.4356; 0.5430 0.5011 0.4177; 0.5453 0.0011 0.4134; 0.0751 0.6173 0.3952; 0.9248 0.1185 0.3512; 0.4669 0.5013 0.3331; 0.4510 0.0027 0.3296; 0.9369 0.6158 0.3101"}}, "notes_on_the_results": {"doubts": ["The bare film that its change counts from is only metastable, 0.06 J/m² over one that has left the phase, in r²SCAN+rVV10."]}, "run_times": ["a crystal's r²SCAN+rVV10 relaxation in VASP, with steps from PET-MAD (12 atoms): 430 s on 8 vCPUs (AMD EPYC).", "a search of the faces with the learned potential PET-MAD, 6 runs (36 to 40 atoms): 87 to 260 s each on 16 vCPUs (AMD EPYC, Intel Xeon).", "a film's r²SCAN+rVV10 relaxation in VASP, with steps from PET-MAD, 3 runs (36 to 40 atoms): 567 to 788 s each on 16 vCPUs (AMD EPYC).", "relaxations with the learned potential PET-MAD, 4 runs (36 to 40 atoms): 29 to 57 s each on 8 vCPUs (AMD EPYC, Intel Xeon).", "a film's single points in VASP, in r²SCAN+rVV10, r²SCAN, PBEsol and the LDA, with Bader's charges by critic2, 2 runs (36 to 40 atoms): 396 to 568 s each on 16 vCPUs (AMD EPYC).", "a film's one-shot HSE06 single point in VASP, after one in r²SCAN+rVV10, 2 runs (36 to 40 atoms): 309 to 398 s each on 16 vCPUs (AMD EPYC, Intel Xeon).", "a film's HSE06 single point in VASP, after one in r²SCAN+rVV10, 2 runs (36 to 40 atoms): 1,683 to 2,449 s each on 32 vCPUs (AMD EPYC).", "a crystal's single points in VASP, in r²SCAN+rVV10, r²SCAN, PBEsol and the LDA, with Bader's charges by critic2, 2 runs (12 atoms): 174 to 257 s each on 8 vCPUs (AMD EPYC).", "a crystal's one-shot HSE06 single point in VASP, after one in r²SCAN+rVV10, 3 runs (12 atoms): 95 to 135 s each on 8 vCPUs (AMD EPYC).", "a crystal's HSE06 single point in VASP, after one in r²SCAN+rVV10 (12 atoms): 544 s on 16 vCPUs (AMD EPYC).", "a crystal's HSE06 single point in VASP, after one in r²SCAN+rVV10, 2 runs (12 atoms): 583 to 599 s each on 32 vCPUs (AMD EPYC).", "a crystal's r²SCAN+rVV10 relaxation in VASP, with steps from PET-MAD (12 atoms): 473 s on 16 vCPUs (AMD EPYC).", "a crystal's single points in VASP, in r²SCAN+rVV10, r²SCAN, PBEsol and the LDA, with Bader's charges by critic2 (12 atoms): 176 s on 16 vCPUs (AMD EPYC).", "a molecule's r²SCAN+rVV10 relaxation in VASP, and its single points in the other functionals, 2 runs (2 to 3 atoms): 457 to 496 s each on 16 vCPUs (AMD EPYC)."]}